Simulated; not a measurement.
{"formula": "Pd2PoO4", "space_group": "I4_1/a", "property": "refractive index and optical absorption", "method": {"name": "r²SCAN with spin–orbit coupling, by independent particles, with the shift that would give HSE06's gap without the coupling, and without excitons, local fields or phonons", "program": "dft", "known_error": "In our tests it missed 15 measured gaps of compounds of Tl, Pb or Bi by 0.4 eV on average, mostly too low, and eight refractive indices were 4% too high."}, "notes": ["Each transition is smeared by 0.1 eV, which limits how well an onset is placed.", "The onsets share the error of HSE06's gap. We have no test on such crystals, and in our tests on nine compounds of Pd, Pt or Ir without moments, none an oxide, fluoride or chloride, HSE06 missed the measured gap by 0.3 eV on average, either way.", "The remaining notes are on the crystal's structure and ground state.", "Nearly all the compounds of Po from which the hull is built are copies of like elements' compounds, so a missing competing phase is likelier than usual.", "The ground state's two gaps alone don't show whether spin–orbit coupling has inverted the bands.", "Without spin–orbit coupling, the gap in r²SCAN of a compound of Pb, Bi or Po can be far wider than the real one, as it is in PbTe and Bi₂Te₃."], "caution": "Some of these results are doubtful; see the notes after them.", "values": {"refractive_index_at_long_wavelengths": 3.22, "electronic_permittivity": 10.3, "refractive_index_at_589_nm": 3.61, "refractive_index_at_589_nm_by_polarisation": {"across c": 3.65, "along c": 3.55}, "birefringence_at_long_wavelengths": 0.02, "birefringence_at_589_nm": 0.1, "abbe_number": null, "onset_of_direct_absorption_at_1_per_μm_eV": 1.52, "onset_above_band_gap_eV": 0.0, "onset_of_direct_absorption_at_10_per_μm_eV": 1.84, "direct_absorption_at_589_nm_per_μm": 14, "efficiency_of_an_ideal_solar_cell_0.5_μm_thick_by_direct_absorption_percent": 31.6}, "structure": {"origin_choice": 2, "cell": {"a": 5.878, "c": 9.888}, "sites": [["Pd", "8c", 0, 0, 0], ["Po", "4b", 0, 0.25, 0.625], ["O", "16f", 0.1594, 0.0617, 0.8203]], "relaxed_in": "r²SCAN", "starting_structure": "a guess, made by putting other elements into another crystal's structure, with its cell estimated from like compounds, by learned potentials and a fit to DFT's volumes"}, "ground_state": {"method": "r²SCAN", "program": "dft", "energy_above_hull_meV_per_atom": 20, "magnetic_order": "none"}, "notes_on_the_results": {"notes": ["Every transition is moved up by 1.26 eV, which without the coupling would make the least direct gap 1.60 eV, as in HSE06. The coupling narrows r²SCAN's least direct gap by 0.08 eV, to 0.26 eV, which the shift makes 1.52 eV. It narrows r²SCAN's band gap by 0.04 eV, and the same change turns the 1.56 eV in HSE06 into 1.52 eV.", "Up to 9 eV, the mean ε₂, smoothed by 0.1 eV, has peaks of 11 at 4.2 eV and 9.8 at 7.3 eV.", "Light of 589 nm lies above the direct gap, so the index there is the real part of a complex one, which we haven't tested and which can change fast with the wavelength. The mean index doesn't rise from 656 nm to 486, where it is 3.65 and 3.50, so it has no Abbe number.", "Sunlight (AM1.5G) offers 28.3 mA/cm² above the band gap of 1.52 eV, of which a film 500 nm thick on a mirror, with no reflection at its front, absorbs 28.1. With only the radiative loss of a perfect absorber with that gap, a film's efficiency would be 31.6%. That is as uncertain as the absorption near the edge.", "Without the coupling, by the same functional and shift, absorption would reach 1 per μm at 1.61 eV, which is 0.05 eV above its band gap of 1.56 eV; at 589 nm the absorption would be 7.7 per μm and the index 3.47; a film's efficiency would be 28.6%.", "The shift exceeds the unshifted direct gap with the coupling, so the strength of the absorption near the edge is uncertain.", "HSE06's own gap with the coupling is 1.26 eV, where this spectrum takes 1.52."]}, "run_times": {"this_property": ["r²SCAN single point (14 atoms, 4×4×4 k-mesh): 9 s on 4 vCPUs (Intel Xeon).", "HSE06 single point with band energies (14 atoms, 5×5×5 k-mesh, bands at 4 k-points): 50 s on 16 vCPUs (Intel Xeon).", "r²SCAN+SOC single point with band energies (14 atoms, 5×5×5 k-mesh, with a search for the band edges over many further k-points): 5.3 min on 16 vCPUs (Intel Xeon).", "r²SCAN+SOC ground state and band symmetries (14 atoms, 6×6×6 k-mesh): 68 s on 16 vCPUs (Intel Xeon).", "r²SCAN+SOC single point with independent-particle optics (14 atoms, 6×6×6 k-mesh, 18×18×18 k-mesh for the optics, 118 empty bands): 63 min on 32 vCPUs (Intel Xeon).", "r²SCAN single point with independent-particle optics (14 atoms, 6×6×6 k-mesh, 18×18×18 k-mesh for the optics, 59 empty bands): 5.0 min on 16 vCPUs (Intel Xeon).", "r²SCAN single point with independent-particle optics (14 atoms, 6×6×6 k-mesh, 59 empty bands, k·p interpolation between the k-points): 12 min on 4 vCPUs (Intel Xeon).", "Together these used 38 vCPU-hours."]}}